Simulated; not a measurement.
{"formula": "GdC6N9", "space_group": "Cmcm", "property": "magnetic ordering temperature, exchange couplings and magnons", "method": {"name": "r²SCAN fit to collinear orders' energies, with a classical Monte Carlo", "program": "The DFT code and UppASD 6.0.2", "known_error": "Our tests had too few crystals with such spins to give its error."}, "notes": ["These values belong to the calculated collinear order, which may well not be the real one, and another order would have others.", "The couplings are from the energies of collinear orders, with the relaxed crystal held. 14 runs were made, in cells of up to 64 atoms. The k-meshes have 12 to 24 points.", "The Curie–Weiss temperature is much rougher than an ordering temperature, and can have the wrong sign where couplings compete.", "A coupling's neighbours are the number of such pairs that an atom of its first site has, on average.", "With the same couplings, quantum spins S would have mean-field and Curie–Weiss temperatures (S + 1)/S times as large as these classical ones.", "The model leaves out the spins' dipolar energy, which matters where they order at a few kelvin.", "The remaining notes are on the crystal's structure and ground state.", "The gap in r²SCAN is typically 20 to 30% too narrow, by our tests.", "r²SCAN can choose the wrong magnetic order, or give one to a crystal that really has none."], "caution": "The crystal's structure or ground state is in some doubt; see the notes after the results.", "values": {"curie_temperature_K": 0.25, "mean_field_temperature_K": 0.35, "curie_weiss_temperature_K": 0.35, "model_keeps_the_order": true, "magnon_bandwidth_meV": 0.063, "spin_wave_stiffness_meV_Å2": 0.15, "exchange_stiffness_pJ_per_m": 0.0, "mean_spins_with_what_they_induce_μB": {"Gd": 7.0}, "chief_couplings": [{"pair": "Gd–Gd", "distance_Å": 6.47, "neighbours": 4, "J_meV": 0.02}, {"pair": "Gd–Gd", "distance_Å": 6.92, "neighbours": 4, "J_meV": 0.01}, {"pair": "Gd–Gd", "distance_Å": 7.71, "neighbours": 2, "J_meV": -0.01}]}, "structure": {"cell": {"a": 7.714, "b": 11.497, "c": 10.264}, "sites": [["Gd", "4c", 0, 0.2137, 0.25], ["C", "8g", 0.1452, 0.9123, 0.25], ["C", "16h", 0.1462, 0.3562, 0.5527], ["N", "4c", 0, 0.9692, 0.25], ["N", "8f", 0, 0.3455, 0.0082], ["N", "8g", 0.2199, 0.3668, 0.25], ["N", "16h", 0.2162, 0.1378, 0.0991]], "relaxed_in": "r²SCAN", "starting_structure": "a calculated one from the Materials Project"}, "ground_state": {"method": "r²SCAN", "program": "dft", "energy_above_hull_meV_per_atom": 288, "magnetic_order": "ferromagnetic", "kind_of_order_is_decided_in_this_method": false}, "notes_on_the_results": {"notes": ["They are fitted to E = −Σ J e·e over pairs of unit vectors, so a positive J favours parallel spins. There are 5 couplings, out to 8.3 Å, which take in those of longer bonds. Of the couplings, 2 are too small to tell from none, and taken as none. The fit misses the energies by 0.00 meV per spin, where those energies span 0.11 meV per spin.", "All of one atom's couplings add up to: Gd +0.09 meV.", "In the model this order is stable against every small turn, so no spiral, canting or other order lies lower.", "The magnons are from linear spin-wave theory without anisotropy. Their stiffness is the geometric mean of three principal values that run from 0.06 to 0.24 meV Å².", "The remaining notes are on the crystal's structure and ground state.", "The magnetic order is undecided, since the lowest states are too close to rank with confidence.", "The gap depends on the order: in r²SCAN and on the same k-points, another state, with opposed spins and no net moment, has a gap that is 0.05 eV wider."]}, "run_times": {"this_property": ["r²SCAN single point, 2 runs (32 atoms, 24 k-points, spin-polarised): 36 to 49 s each on 4 vCPUs (Intel Xeon).", "r²SCAN single point, 12 runs (64 atoms, 12 k-points, spin-polarised): 9 to 24 s each on 16 vCPUs, summing to 2.8 min.", "UppASD, classical Heisenberg Monte Carlo temperature scan with the model's ground state and spin waves (2 spins and 10 couplings per cell, supercells of some thousands of spins): 24 s on 16 vCPUs (AMD EPYC).", "Together these used 57 vCPU-minutes."]}}